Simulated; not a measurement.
{"formula": "Rb2Li5B7O14", "space_group": "Ama2", "property": "refractive index and optical absorption", "method": {"name": "r²SCAN by independent particles, moved to HSE06's gap, without excitons, local fields, phonons or spin–orbit coupling", "program": "dft", "known_error": "In our tests on 54 crystals with direct gaps over 1.2 eV, it missed the refractive index measured below the gap by 3% on average, while Abbe numbers were about a quarter too high, and absorption near the edge was often only half the measured."}, "notes": ["The onsets share the error of HSE06's gap. In our tests on 19 crystals other than halides to which it gave over 6 eV, HSE06 missed the measured gap, mostly an edge of absorption, by 0.65 eV on average, and was usually too narrow.", "The remaining notes are on the crystal's structure and ground state.", "The gap in r²SCAN is typically 20 to 30% too narrow, by our tests."], "values": {"refractive_index_at_long_wavelengths": 1.56, "electronic_permittivity": 2.43, "refractive_index_at_589_nm": 1.57, "refractive_index_at_589_nm_by_polarisation": {"along a": 1.56, "along b": 1.58, "along c": 1.57}, "birefringence_at_long_wavelengths": 0.017, "birefringence_at_589_nm": 0.018, "abbe_number": 77, "onset_of_direct_absorption_at_1_per_μm_eV": 6.63, "onset_above_band_gap_eV": 0.49, "onset_of_direct_absorption_at_10_per_μm_eV": 8.17, "direct_absorption_at_589_nm_per_μm": 0, "efficiency_of_an_ideal_solar_cell_0.5_μm_thick_by_direct_absorption_percent": 0.0}, "structure": {"cell": {"a": 20.637, "b": 13.455, "c": 4.399}, "sites": [["Rb", "8c", 0.1551, 0.1939, 0], ["Li", "4b", 0.25, 0.3364, 0.5039], ["Li", "8c", 0.0113, 0.084, 0.9859], ["Li", "8c", 0.0629, 0.4842, 0.9825], ["B", "4b", 0.25, 0.098, 0.4981], ["B", "8c", 0.0066, 0.1996, 0.5084], ["B", "8c", 0.1262, 0.4308, 0.5104], ["B", "8c", 0.1895, 0.4363, 0.0066], ["O", "4b", 0.25, 0.1974, 0.4957], ["O", "4b", 0.25, 0.3914, 0.9079], ["O", "8c", 0.0078, 0.2181, 0.8258], ["O", "8c", 0.0186, 0.1091, 0.4115], ["O", "8c", 0.072, 0.4784, 0.4198], ["O", "8c", 0.1334, 0.4049, 0.8172], ["O", "8c", 0.1758, 0.4013, 0.321], ["O", "8c", 0.1919, 0.0457, 0.4987]], "relaxed_in": "r²SCAN", "starting_structure": "a measured one from the Crystallography Open Database"}, "ground_state": {"method": "r²SCAN", "program": "dft", "energy_above_hull_meV_per_atom": 0, "magnetic_order": "none"}, "notes_on_the_results": {"notes": ["Every transition is moved up by 1.16 eV, which makes the least direct gap 6.40 eV, as in HSE06. The band gap in HSE06 is 6.14 eV, and without phonons nothing is absorbed between the two.", "The transition across r²SCAN's least direct gap, at Γ, is weak: its Kane energy 2|p|²/m is 0.25 eV, as a mean over polarisations (0.75 along a, 0.00 along b and 0.00 along c). That is summed over the 2 transitions within about 0.03 eV of the lowest. The first transition at that point whose mean Kane energy is 1 eV or more lies 2.04 eV higher.", "Some polarisation reaches 1 per μm at 6.44 eV, and at 6.92 eV all of them do, a spread of 0.47 eV. By axis, it is first reached at 6.44 eV along a, 6.92 eV along b and 6.83 eV along c.", "Up to 13 eV, the mean ε₂, smoothed by 0.1 eV, has peaks of 2.5 at 10.5 eV and 2.0 at 12.5 eV."]}, "run_times": {"this_property": ["HSE06 single point with band energies (56 atoms, 12 k-points, bands at 3 k-points): 48 s on 16 vCPUs (AMD EPYC).", "r²SCAN single point with independent-particle optics (56 atoms, 40 k-points, 20-point k-mesh for the optics, 281 bands, k·p interpolation between the k-points): 66 s on 16 vCPUs (AMD EPYC).", "r²SCAN single point with independent-particle optics (56 atoms, 40 k-points, 1 k-point for the optics, 95 empty bands): 49 s on 16 vCPUs (AMD EPYC).", "Together these used 43 vCPU-minutes."]}}